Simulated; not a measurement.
{"formula": "Y2ScMg6", "space_group": "P6/mmm", "property": "plasma frequency and Fermi velocity", "method": {"name": "r²SCAN", "program": "The DFT code and BoltzTraP2 26.3.1", "known_error": "In our tests on 28 metals, its plasma frequencies missed the measured ones by 13% in the median and were mostly too high, most of all in the magnets Fe and FeSn, at 1.7 and 2.6 times the measured."}, "notes": ["BoltzTraP2 interpolated the bands from 240 irreducible k-points. The sums over the Fermi surface are at 300 K, without spin–orbit coupling. The plasma frequency is Drude's, unscreened. All electrons are taken to have one mean free path λ, which isn't calculated. Correlations that make electrons heavier are left out.", "These are the figures of the magnetic order that is given, and can change much with that order."], "caution": "The crystal's structure or ground state is in some doubt; see the notes after the results.", "values": {"plasma_frequency_eV": 4.13, "rms_fermi_velocity_1e5_m_per_s": 4.36, "resistivity_times_mean_free_path_1e-16_ohm_m2": 14.0, "lowest_plasma_frequency_eV": 3.58, "highest_plasma_frequency_eV": 5.07, "resistivity_times_mean_free_path_along_best_axis_1e-16_ohm_m2": 8.97, "resistivity_times_mean_free_path_along_worst_axis_1e-16_ohm_m2": 19.5, "spin_polarisation_of_current_percent": -1}, "structure": {"cell": {"a": 8.949, "c": 3.283}, "sites": [["Y", "2c", "1/3", "2/3", 0], ["Sc", "1a", 0, 0, 0], ["Mg", "6k", 0.3279, 0, 0.5]], "relaxed_in": "r²SCAN", "starting_structure": "a calculated one from the Alexandria database"}, "ground_state": {"method": "r²SCAN", "program": "dft", "energy_above_hull_meV_per_atom": 42, "magnetic_order": "ferromagnetic", "kind_of_order_is_decided_in_this_method": false}, "notes_on_the_results": {"notes": ["The plasma frequency is 3.58 eV in the ab plane and 5.07 along c, with a root mean square of 4.13.", "The resistivity times λ is 19.5 × 10⁻¹⁶ Ω m² in the ab plane and 8.97 along c, with a harmonic mean of 14.0.", "The mean plasma frequency is 2.90 eV for the majority spin and 2.94 eV for the minority spin, which add in squares. In these sums the two spins have 0.43 and 0.44 states per eV and atom, with root-mean-square velocities of 4.36 and 4.36 × 10⁵ m/s. With one relaxation time, the current's spin polarisation is 1%, in favour of the minority spin.", "The remaining notes are on the crystal's structure and ground state.", "DFT often gives a metal weak moments that the real one lacks, so this one's may not be real."]}, "run_times": {"this_property": ["r²SCAN single point with band energies, 5 runs (9 atoms, 540 k-points, spin-polarised): from 19 s (bands at 110 k-points) to 29 s (bands at 320 k-points) on 16 vCPUs (AMD EPYC), summing to 2.1 min.", "BoltzTraP2, band interpolation and Boltzmann transport, 3 runs (9 atoms): from 6 s (18 bands, 48 irreducible k-points) to 8 s (17 bands, 240 irreducible k-points) on 4 vCPUs (AMD EPYC), summing to 20 s.", "Together these used 35 vCPU-minutes."]}}